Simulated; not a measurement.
{"formula": "LaFe2GeN", "space_group": "Cmcm", "property": "Bader charges", "method": {"name": "r²SCAN, with Bader's analysis of the density", "program": "our DFT code", "known_error": "In our tests on over 100 crystals, our DFT code's and VASP's mean charges of an element differed by 0.01 e in the median, and by about 0.3 e at most, in perchlorates, where our DFT code's match a calculation with all the electrons."}, "notes": ["A Bader charge is not an oxidation state: in a salt it's usually smaller, and in an alloy it also counts how the atoms share the space.", "Our own script averages the atoms' charges, and gives any maximum of the density on a bond between two like atoms of a non-metal or metalloid to those atoms.", "Electrons between the atoms, as in an electride, count as an atom's unless the density has a maximum there.", "The remaining notes are on the crystal's structure and ground state.", "r²SCAN can give a metal moments that are too large, or that the real one lacks, and can choose the wrong order."], "caution": "The crystal's structure or ground state is in some doubt; see the notes after the results.", "structure": {"cell": {"a": 3.774, "b": 11.144, "c": 7.387}, "sites": [["La", "4c", 0, 0.4567, 0.25], ["Fe", "8f", 0, 0.166, 0.0516], ["Ge", "4c", 0, 0.7306, 0.25], ["N", "4a", 0, 0, 0]], "relaxed_in": "r²SCAN", "starting_structure": "a calculated one from the Alexandria database"}, "values": {"mean_charges_e": {"La": 1.68, "Fe": 0.44, "Ge": -0.95, "N": -1.6}, "mean_basin_volumes_Å3": {"La": 19.3, "Fe": 12.8, "Ge": 19.6, "N": 13.2}}, "ground_state": {"method": "r²SCAN", "program": "our DFT code", "energy_above_hull_meV_per_atom": 0, "magnetic_order": "antiferromagnetic"}, "notes_on_the_results": {"notes": ["The remaining notes are on the crystal's structure and ground state.", "The ground state's bands, in r²SCAN, touch or overlap only slightly, and that functional can close a real gap."]}, "run_times": {"this_property": ["Our DFT code, r²SCAN single point with Bader charges (20 atoms, 120 k-points, spin-polarised): 44 s on 16 vCPUs (AMD EPYC)."]}}